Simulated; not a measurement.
{"material": "amorphous SiO₂/largely crystalline HfO₂ with an oxide layer of 75% Al and 25% Ga", "family": "dipole layers between amorphous silica and largely crystalline hafnia", "design": {"dopant": "Ga", "codopant": "Al", "share": 75}, "added_cations_1e14_per_cm2": {"Al": 5.44, "Ga": 1.81}, "method": "Learned potentials made this structure. NEP89 quenched the two films, and PET-MAD relaxed them, and then, with every mass set to 25 u, melted the middle of the stack at 5000 K, held it at 3200 K for 4.5 ps, cooled it to 1400 K in 9 ps and then to 100 K, and relaxed it. r²SCAN at 500 eV (PAW, Γ point, dipole correction) then relaxed it for up to 12 steps, towards 0.12 eV/Å. Atoms tagged 0 stayed where the potentials put them, and those tagged 2 moved as one body. The undoped stacks' and crystalline oxides' values were calculated beforehand in the DFT code, with the same PAW files. A threshold shift is the vacuum step of a blank, which is the same stack with a layer of HfO₂, less this stack's.", "check_against_measurements": "This method missed its check: for six elements, differences between mean shifts were 0.32 V off, where 0.25 was allowed and predicting no change gives 0.44. That supports a large change's direction, and not its size. The other quantities are unchecked. Measured with Al alone, in other stacks: +40 mV for each 10¹⁴/cm² (Suarez-Segovia et al., IEEE Electron Device Letters), and +0.12 V for 0.56 nm of its oxide (Zheng et al., IEEE Transactions on Electron Devices, 2022). No measured shift was compared for Ga.", "limits": "There is no silicon channel, gate metal or fixed charge, and the layer was put at the interface by hand. The potentials have no explicit long-range electrostatics. PET-MAD's energies favour large dipoles more than r²SCAN's do, so it probably exaggerates differences between layers. The slab's free faces can set its gap. The melt's height is fixed by an assumed volume for each oxide, which the added thickness mostly repeats.", "note": "This is one small glass. Its step scatters from glass to glass by 0.6 to 1.2 V, depending on the layer, so only the mean of many is a prediction. A state's shares are as the DFT code divides it among the atoms, and another division would give other shares.", "zero_of_the_shifts": "The blank only adds HfO₂ to HfO₂, which should shift nothing, yet its vacuum step lies 0.26 ± 0.05 V from that of the stack with no layer, for an unknown cause. So the zero of these shifts is unsure by about that much, and those from the blank were mostly more negative than the measured ones.", "threshold_shift_of_all_cells_V": {"mean": 0.193, "standard_error": 0.076, "cells": 128, "mean_from_the_stack_with_no_layer": 0.458}, "r2SCAN": {"vacuum_step_hafnia_less_silica_eV": -3.39, "slab_gap_eV": 2.941, "highest_filled_state_shares": {"Si": 0.04, "O": 0.96, "Hf": 0.0, "Al": 0.0, "Ga": 0.0}, "lowest_empty_state_shares": {"Si": 0.0, "O": 0.39, "Hf": 0.61, "Al": 0.0, "Ga": 0.0}, "threshold_shift_V": 1.595, "largest_force_left_eV_per_angstrom": 0.118, "dopants": {"Al": {"effective_coordination_number": 3.9, "oxygen_bond_angstrom": 1.766, "share_of_its_oxygens_on_Si": 0.35, "share_of_its_oxygens_on_Hf": 0.47}, "Ga": {"effective_coordination_number": 3.74, "oxygen_bond_angstrom": 1.85, "share_of_its_oxygens_on_Si": 0.38, "share_of_its_oxygens_on_Hf": 0.5}}, "Si_O_Si_bridges": 44, "oxygens_on_one_Si": 8, "O_O_bonds": 0}, "structure_from_the_learned_potentials": {"cell_angstrom": [10.5, 10.5, 28.0], "elements": "Si O O Si O O Si O O O O O O O O O O O Si Si O Si O O O O Si Si O O Si O O Si Si O Si O Si Si O O O O Si Si O O O O O O O Si Si O O O Si Si Si O O Si O O O Si O O O Si O O O O Hf O O O O Hf O O O O Hf O O O O O O Hf O Hf O O Hf O O O O Hf Hf Hf Hf Hf O Hf Hf Hf Hf O Hf Hf Hf O Hf O O O O Hf O Hf O O O O O O O O O O Hf O O Hf O Hf O O Al O O Ga Al Al O O Al O O Al O Ga O O O Al O O", "tags": "00100110100011011001000010011011101100100111100001101101110010010111010111121121111211222212122221221222112121112122112211122111221212221122211211111111111111111111", "positions_angstrom": [[9.808, 4.388, 5.82], [6.827, 3.411, 7.614], [9.008, 8.524, 9.474], [0.954, 9.727, 6.268], [6.502, 7.398, 5.272], [3.181, 4.588, 10.562], [2.958, 4.47, 8.959], [2.878, 5.903, 8.176], [9.119, 0.568, 9.396], [0.759, 0.532, 5.282], [5.803, 4.938, 5.824], [9.678, 7.114, 7.276], [5.157, 6.654, 9.486], [6.919, 10.016, 10.273], [9.866, 4.404, 7.435], [3.275, 8.31, 9.327], [0.668, 8.993, 13.503], [4.779, 7.23, 7.109], [6.358, 0.833, 6.256], [10.0, 3.323, 11.679], [8.28, 4.0, 5.426], [10.03, 7.358, 5.713], [0.396, 3.266, 5.328], [7.738, 0.859, 7.155], [6.38, 4.423, 9.975], [0.888, 8.255, 5.587], [6.811, 3.658, 6.018], [8.533, 9.889, 10.337], [2.115, 10.003, 10.938], [4.859, 0.7, 6.972], [10.449, 4.279, 8.947], [2.062, 7.524, 11.859], [6.466, 6.325, 11.78], [3.263, 0.778, 7.406], [5.831, 3.368, 8.892], [2.616, 2.076, 11.307], [3.914, 7.117, 8.452], [10.159, 9.804, 7.29], [6.054, 0.823, 10.713], [6.037, 6.415, 6.467], [4.265, 3.652, 8.433], [9.725, 3.274, 10.058], [5.923, 1.878, 9.493], [9.908, 7.277, 11.772], [0.686, 7.534, 12.807], [0.844, 1.93, 6.133], [7.196, 6.24, 7.626], [6.655, 10.052, 5.275], [10.175, 5.834, 5.146], [3.149, 3.968, 13.113], [10.366, 5.748, 9.611], [2.39, 1.992, 6.696], [0.799, 8.039, 9.691], [3.105, 0.728, 10.58], [7.415, 8.677, 5.669], [10.053, 1.968, 12.693], [1.5, 3.791, 8.758], [3.135, 0.952, 8.985], [9.21, 0.554, 7.802], [8.287, 7.394, 8.044], [2.514, 3.656, 11.714], [6.299, 2.237, 5.411], [8.869, 8.301, 5.025], [2.116, 8.435, 10.488], [10.222, 1.77, 7.332], [7.989, 6.603, 9.681], [6.739, 1.543, 11.96], [6.482, 6.039, 10.204], [7.6, 8.695, 7.311], [9.01, 4.281, 12.521], [2.43, 9.941, 6.936], [9.953, 7.22, 10.166], [3.389, 8.298, 16.005], [7.824, 2.399, 14.511], [6.322, 5.404, 19.31], [6.297, 9.003, 22.964], [6.714, 1.938, 16.158], [6.042, 7.891, 18.966], [2.799, 9.006, 22.966], [9.732, 0.32, 18.992], [0.662, 8.35, 17.727], [9.773, 9.717, 16.889], [5.886, 3.969, 13.497], [4.544, 6.6, 20.961], [5.479, 1.552, 14.742], [5.934, 2.371, 17.98], [4.542, 2.602, 22.538], [9.796, 6.564, 22.923], [1.046, 9.325, 21.153], [2.796, 3.751, 22.975], [7.956, 6.029, 14.246], [6.293, 1.309, 22.908], [2.804, 5.33, 19.289], [2.796, 10.44, 21.432], [1.038, 1.354, 20.953], [6.298, 10.44, 21.436], [4.542, 1.35, 20.952], [2.962, 7.869, 18.85], [9.797, 10.444, 21.439], [9.797, 9.008, 22.97], [9.791, 5.72, 19.233], [4.547, 9.323, 21.147], [8.046, 1.353, 20.956], [4.548, 7.856, 22.542], [1.096, 1.606, 18.681], [8.228, 1.675, 18.83], [1.043, 2.602, 22.543], [2.758, 4.193, 17.318], [6.291, 3.751, 22.965], [1.17, 6.73, 18.806], [7.917, 6.664, 18.849], [9.874, 4.217, 17.292], [8.049, 7.856, 22.543], [7.767, 0.377, 17.038], [6.294, 5.191, 21.442], [2.794, 5.192, 21.448], [4.563, 6.515, 18.911], [9.885, 2.881, 19.049], [1.046, 7.858, 22.548], [9.794, 1.312, 22.913], [6.247, 7.857, 16.171], [2.698, 0.165, 19.277], [4.599, 10.269, 17.48], [9.796, 5.194, 21.449], [8.049, 6.602, 20.96], [2.619, 9.318, 17.466], [8.426, 5.878, 17.046], [8.292, 2.933, 17.17], [8.047, 4.076, 21.155], [8.05, 9.325, 21.15], [1.121, 5.508, 17.246], [2.796, 6.563, 22.919], [1.043, 3.0, 17.165], [2.792, 1.309, 22.903], [1.045, 4.078, 21.161], [6.299, 6.56, 22.913], [6.462, 9.333, 17.701], [1.148, 0.254, 17.137], [4.541, 4.073, 21.15], [8.044, 2.605, 22.542], [9.793, 3.753, 22.975], [4.535, 1.269, 18.864], [3.04, 2.627, 18.623], [1.042, 6.605, 20.965], [9.56, 2.342, 14.417], [0.951, 4.011, 11.814], [9.9, 0.659, 14.96], [7.973, 7.134, 15.707], [6.456, 5.65, 13.331], [4.306, 4.353, 14.268], [4.572, 0.312, 11.097], [3.781, 3.708, 15.781], [9.586, 5.241, 13.877], [9.068, 9.951, 11.823], [8.356, 8.517, 18.112], [6.412, 2.295, 13.429], [9.928, 3.962, 15.152], [10.081, 10.395, 13.242], [9.079, 8.536, 15.538], [4.981, 6.074, 14.379], [4.203, 5.92, 17.068], [4.624, 7.099, 15.762], [0.444, 6.332, 13.858], [6.424, 0.21, 19.344]]}, "structure_after_r2SCAN": {"cell_angstrom": [10.5, 10.5, 28.0], "elements": "Si O O Si O O Si O O O O O O O O O O O Si Si O Si O O O O Si Si O O Si O O Si Si O Si O Si Si O O O O Si Si O O O O O O O Si Si O O O Si Si Si O O Si O O O Si O O O Si O O O O Hf O O O O Hf O O O O Hf O O O O O O Hf O Hf O O Hf O O O O Hf Hf Hf Hf Hf O Hf Hf Hf Hf O Hf Hf Hf O Hf O O O O Hf O Hf O O O O O O O O O O Hf O O Hf O Hf O O Al O O Ga Al Al O O Al O O Al O Ga O O O Al O O", "tags": "00100110100011011001000010011011101100100111100001101101110010010111010111121121111211222212122221221222112121112122112211122111221212221122211211111111111111111111", "positions_angstrom": [[9.808, 4.388, 5.82], [6.827, 3.411, 7.614], [8.965, 8.503, 9.472], [0.954, 9.727, 6.268], [6.502, 7.398, 5.272], [3.202, 4.617, 10.558], [2.97, 4.472, 8.952], [2.878, 5.903, 8.176], [9.112, 0.559, 9.401], [0.759, 0.532, 5.282], [5.803, 4.938, 5.824], [9.678, 7.114, 7.276], [5.177, 6.661, 9.472], [6.887, 9.975, 10.213], [9.866, 4.404, 7.435], [3.27, 8.319, 9.305], [0.704, 9.088, 13.398], [4.779, 7.23, 7.109], [6.358, 0.833, 6.256], [10.072, 3.324, 11.597], [8.28, 4.0, 5.426], [10.03, 7.358, 5.713], [0.396, 3.266, 5.328], [7.738, 0.859, 7.155], [6.379, 4.41, 9.967], [0.888, 8.255, 5.587], [6.811, 3.658, 6.018], [8.502, 9.869, 10.307], [2.106, 10.044, 10.897], [4.859, 0.7, 6.972], [10.493, 4.288, 8.912], [2.088, 7.568, 11.807], [6.557, 6.4, 11.678], [3.263, 0.778, 7.406], [5.826, 3.359, 8.874], [2.673, 2.105, 11.318], [3.914, 7.117, 8.452], [10.159, 9.804, 7.29], [6.062, 0.803, 10.65], [6.037, 6.415, 6.467], [4.265, 3.652, 8.433], [9.792, 3.252, 10.005], [5.891, 1.861, 9.45], [9.924, 7.263, 11.759], [0.723, 7.609, 12.747], [0.844, 1.93, 6.133], [7.196, 6.24, 7.626], [6.655, 10.052, 5.275], [10.175, 5.834, 5.146], [3.213, 3.995, 13.128], [10.462, 5.734, 9.627], [2.39, 1.992, 6.696], [0.759, 8.083, 9.682], [3.129, 0.75, 10.574], [7.415, 8.677, 5.669], [10.134, 1.957, 12.592], [1.533, 3.773, 8.74], [3.168, 0.97, 8.987], [9.21, 0.554, 7.802], [8.287, 7.394, 8.044], [2.572, 3.68, 11.718], [6.299, 2.237, 5.411], [8.869, 8.301, 5.025], [2.1, 8.478, 10.435], [10.222, 1.77, 7.332], [8.094, 6.515, 9.64], [6.859, 1.537, 11.826], [6.529, 6.029, 10.124], [7.6, 8.695, 7.311], [9.072, 4.281, 12.431], [2.43, 9.941, 6.936], [9.94, 7.193, 10.139], [3.589, 8.469, 15.733], [7.964, 2.487, 14.368], [6.541, 5.591, 19.066], [6.519, 9.168, 22.712], [6.798, 2.196, 15.995], [6.245, 8.073, 18.684], [3.021, 9.171, 22.714], [9.938, 0.499, 18.695], [0.876, 8.527, 17.448], [9.967, 9.913, 16.627], [6.028, 3.994, 13.338], [4.765, 6.765, 20.709], [5.651, 1.576, 14.592], [6.227, 2.557, 17.946], [4.764, 2.767, 22.286], [10.017, 6.729, 22.671], [1.267, 9.49, 20.9], [3.017, 3.916, 22.723], [8.087, 6.068, 14.097], [6.515, 1.474, 22.656], [3.033, 5.492, 19.048], [3.018, 10.605, 21.18], [1.26, 1.52, 20.701], [6.519, 10.606, 21.184], [4.763, 1.515, 20.7], [3.181, 8.044, 18.572], [10.019, 10.609, 21.186], [10.019, 9.173, 22.718], [10.01, 5.904, 18.992], [4.768, 9.488, 20.895], [8.268, 1.518, 20.704], [4.769, 8.021, 22.29], [1.297, 1.754, 18.435], [8.394, 1.866, 18.575], [1.265, 2.767, 22.291], [2.984, 4.336, 17.135], [6.512, 3.916, 22.713], [1.386, 6.917, 18.528], [8.125, 6.867, 18.602], [10.077, 4.382, 17.09], [8.27, 8.022, 22.291], [7.9, 0.604, 16.806], [6.516, 5.356, 21.19], [3.016, 5.357, 21.196], [4.785, 6.697, 18.653], [10.084, 3.048, 18.817], [1.268, 8.024, 22.296], [10.015, 1.477, 22.661], [6.413, 7.995, 15.92], [2.914, 0.316, 19.043], [4.814, 10.47, 17.214], [10.017, 5.359, 21.197], [8.271, 6.768, 20.708], [2.84, 9.494, 17.188], [8.639, 6.063, 16.824], [8.475, 3.141, 16.948], [8.268, 4.242, 20.903], [8.272, 9.49, 20.898], [1.354, 5.674, 17.011], [3.018, 6.728, 22.667], [1.272, 3.174, 16.96], [3.013, 1.474, 22.651], [1.267, 4.243, 20.908], [6.521, 6.726, 22.661], [6.667, 9.506, 17.395], [1.394, 0.445, 16.883], [4.763, 4.239, 20.898], [8.266, 2.77, 22.29], [10.015, 3.918, 22.723], [4.75, 1.414, 18.642], [3.262, 2.785, 18.431], [1.263, 6.77, 20.713], [9.696, 2.427, 14.309], [1.003, 4.028, 11.839], [10.04, 0.762, 14.874], [8.14, 7.281, 15.454], [6.6, 5.677, 13.186], [4.487, 4.39, 14.151], [4.59, 0.328, 11.123], [4.19, 3.741, 15.74], [9.712, 5.306, 13.706], [9.005, 9.931, 11.81], [8.55, 8.722, 17.88], [6.566, 2.316, 13.271], [10.107, 4.045, 14.982], [10.123, 10.482, 13.102], [9.161, 8.737, 15.324], [5.129, 6.115, 14.207], [4.371, 6.095, 16.831], [4.794, 7.244, 15.504], [0.528, 6.432, 13.837], [6.61, 0.317, 19.112]]}, "run_times": ["melt and quench of 2 cells with the learned potential PET-MAD, 64 runs (164 atoms): 2,020 to 6,448 s each on 4 vCPUs (AMD EPYC, Intel Xeon).", "r²SCAN relaxation, 128 runs (164 atoms): 102 to 666 s each on 16 vCPUs (AMD EPYC, Intel Xeon).", "HSE06 single point, 4 runs (164 atoms): 408 to 1,128 s each on 16 vCPUs (AMD EPYC, Intel Xeon)."]}